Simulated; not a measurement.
{"formula": "C16H20Br4CdN6O8", "space_group": "P-1", "property": "electric field gradients and quadrupole couplings", "method": {"name": "r²SCAN+rVV10", "program": "dft", "known_error": "In our tests on 74 crystals, 83 quadrupole couplings of various elements lay typically 10% from the measured ones, and within 25% four times in five, though small ones can be far off."}, "notes": ["The gradients are for atoms at rest. Vzz is the tensor's principal value of largest size. A coupling is the size of eQVzz/h, for the isotope's tabulated quadrupole moment Q (Stone, IAEA, INDC(NDS)-0833, 2021). A site's number counts its element's sites in the structure's order.", "Our tests had no ²H, and no ¹⁴N in a molecule. Where water or a CH₃, NH₃ or NH₄ group turns, a measured coupling is an average, and can be far smaller.", "The remaining notes are on the crystal's structure and ground state.", "The gap in r²SCAN+rVV10 is typically 20 to 30% too narrow, by our tests."], "caution": "Some of these results are doubtful; see the notes after them.", "structure": {"cell": {"a": 8.553, "b": 9.072, "c": 9.118, "alpha": 74.34, "beta": 83.51, "gamma": 62.53}, "sites": [["Cd", "1a", 0, 0, 0], ["C", "2i", 0.1753, 0.7558, 0.3341], ["C", "2i", 0.1816, 0.2489, 0.8166], ["C", "2i", 0.2666, 0.1625, 0.0463], ["C", "2i", 0.3417, 0.6226, 0.4238], ["C", "2i", 0.3924, 0.4486, 0.446], ["C", "2i", 0.427, 0.4863, 0.9739], ["C", "2i", 0.4494, 0.673, 0.4794], ["C", "2i", 0.4711, 0.2974, 0.0202], ["O", "2i", 0.0355, 0.8152, 0.4062], ["O", "2i", 0.0467, 0.6856, 0.7101], ["O", "2i", 0.1538, 0.8806, 0.8026], ["O", "2i", 0.1945, 0.7939, 0.1928], ["N", "2i", 0.1662, 0.1504, 0.9531], ["N", "2i", 0.2846, 0.3202, 0.8209], ["N", "2i", 0.3376, 0.2636, 0.969], ["H", "2i", 0.0463, 0.7304, 0.5986], ["H", "2i", 0.1171, 0.8018, 0.7764], ["H", "2i", 0.1098, 0.9817, 0.7161], ["H", "2i", 0.1379, 0.5673, 0.732], ["H", "2i", 0.1168, 0.2675, 0.7135], ["H", "2i", 0.2888, 0.101, 0.1662], ["H", "2i", 0.3013, 0.5611, 0.023], ["H", "2i", 0.4122, 0.5317, 0.8499], ["H", "2i", 0.4046, 0.7758, 0.0302], ["H", "2i", 0.4826, 0.2472, 0.1435], ["Br", "2i", 0.2358, 0.3849, 0.3786], ["Br", "2i", 0.3754, 0.9094, 0.4529]], "relaxed_in": "r²SCAN+rVV10", "starting_structure": "a measured one from the Crystallography Open Database"}, "values": {"sites": {"Cd": {"Vzz_1e21_V_per_m2": 6.97, "asymmetry": 0.42}, "C1": {"Vzz_1e21_V_per_m2": 3.48, "asymmetry": 0.07}, "C2": {"Vzz_1e21_V_per_m2": -2.46, "asymmetry": 0.57}, "C3": {"Vzz_1e21_V_per_m2": -2.26, "asymmetry": 0.34}, "C4": {"Vzz_1e21_V_per_m2": 1.81, "asymmetry": 0.16}, "C5": {"Vzz_1e21_V_per_m2": -2.36, "asymmetry": 0.95}, "C6": {"Vzz_1e21_V_per_m2": -0.84, "asymmetry": 0.93}, "C7": {"Vzz_1e21_V_per_m2": 2.42, "asymmetry": 0.99}, "C8": {"Vzz_1e21_V_per_m2": 4.12, "asymmetry": 0.24}, "O1": {"Vzz_1e21_V_per_m2": -11.4, "asymmetry": 0.62, "isotope": "17O", "quadrupole_coupling_size_MHz": 7.08, "highest_NQR_line_MHz": 2.0}, "O2": {"Vzz_1e21_V_per_m2": -12.3, "asymmetry": 0.92, "isotope": "17O", "quadrupole_coupling_size_MHz": 7.64, "highest_NQR_line_MHz": 2.04}, "O3": {"Vzz_1e21_V_per_m2": -11.9, "asymmetry": 0.81, "isotope": "17O", "quadrupole_coupling_size_MHz": 7.34, "highest_NQR_line_MHz": 2.0}, "O4": {"Vzz_1e21_V_per_m2": -12.1, "asymmetry": 0.65, "isotope": "17O", "quadrupole_coupling_size_MHz": 7.5, "highest_NQR_line_MHz": 2.1}, "N1": {"Vzz_1e21_V_per_m2": -5.58, "asymmetry": 0.37, "isotope": "14N", "quadrupole_coupling_size_MHz": 2.76, "highest_NQR_line_MHz": 2.32}, "N2": {"Vzz_1e21_V_per_m2": -8.6, "asymmetry": 0.85, "isotope": "14N", "quadrupole_coupling_size_MHz": 4.25, "highest_NQR_line_MHz": 4.09}, "N3": {"Vzz_1e21_V_per_m2": -5.3, "asymmetry": 0.82, "isotope": "14N", "quadrupole_coupling_size_MHz": 2.62, "highest_NQR_line_MHz": 2.5}, "H1": {"Vzz_1e21_V_per_m2": 3.1, "asymmetry": 0.12, "isotope": "2H", "quadrupole_coupling_size_MHz": 0.214, "highest_NQR_line_MHz": 0.167}, "H2": {"Vzz_1e21_V_per_m2": 2.97, "asymmetry": 0.14, "isotope": "2H", "quadrupole_coupling_size_MHz": 0.205, "highest_NQR_line_MHz": 0.161}, "H3": {"Vzz_1e21_V_per_m2": 3.41, "asymmetry": 0.11, "isotope": "2H", "quadrupole_coupling_size_MHz": 0.235, "highest_NQR_line_MHz": 0.183}, "H4": {"Vzz_1e21_V_per_m2": 3.79, "asymmetry": 0.1, "isotope": "2H", "quadrupole_coupling_size_MHz": 0.262, "highest_NQR_line_MHz": 0.203}, "H5": {"Vzz_1e21_V_per_m2": 2.78, "asymmetry": 0.08, "isotope": "2H", "quadrupole_coupling_size_MHz": 0.192, "highest_NQR_line_MHz": 0.148}, "H6": {"Vzz_1e21_V_per_m2": 2.84, "asymmetry": 0.09, "isotope": "2H", "quadrupole_coupling_size_MHz": 0.196, "highest_NQR_line_MHz": 0.152}, "H7": {"Vzz_1e21_V_per_m2": 2.69, "asymmetry": 0.03, "isotope": "2H", "quadrupole_coupling_size_MHz": 0.186, "highest_NQR_line_MHz": 0.141}, "H8": {"Vzz_1e21_V_per_m2": 2.72, "asymmetry": 0.03, "isotope": "2H", "quadrupole_coupling_size_MHz": 0.188, "highest_NQR_line_MHz": 0.142}, "H9": {"Vzz_1e21_V_per_m2": 2.64, "asymmetry": 0.09, "isotope": "2H", "quadrupole_coupling_size_MHz": 0.183, "highest_NQR_line_MHz": 0.141}, "H10": {"Vzz_1e21_V_per_m2": 2.7, "asymmetry": 0.09, "isotope": "2H", "quadrupole_coupling_size_MHz": 0.187, "highest_NQR_line_MHz": 0.144}, "Br1": {"Vzz_1e21_V_per_m2": 78.6, "asymmetry": 0.11, "Vzz_axis": "towards a neighbouring C", "isotope": "79Br", "quadrupole_coupling_size_MHz": 587, "highest_NQR_line_MHz": 294}, "Br2": {"Vzz_1e21_V_per_m2": 78.4, "asymmetry": 0.13, "Vzz_axis": "towards a neighbouring C", "isotope": "79Br", "quadrupole_coupling_size_MHz": 585, "highest_NQR_line_MHz": 293}}}, "ground_state": {"method": "r²SCAN+rVV10", "program": "dft", "energy_above_hull_meV_per_atom": 267, "magnetic_order": "none"}, "notes_on_the_results": {"notes": ["By Löwdin's projections, Br1's p orbital along the axis of Vzz holds 1.16 electrons, and the two across it 1.93 each on average; Br2's p orbital along the axis of Vzz holds 1.17 electrons, and the two across it 1.93 each on average. These counts move charge from anions to cations, so they compare only between sites with like neighbours, and to about 0.03 electron. In our tests such counts followed large changes of a gradient, but not always those of about 10%.", "Where the asymmetry is near 1, Vzz's sign and axis say little."]}, "run_times": {"this_property": ["r²SCAN+rVV10 single point with electric field gradients (55 atoms, 64 k-points): 29 s on 16 vCPUs (AMD EPYC).", "r²SCAN+rVV10 single point (55 atoms, 64 k-points): 45 s on 16 vCPUs (AMD EPYC).", "Together these used 20 vCPU-minutes."]}}